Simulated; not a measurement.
{"formula": "LiTiF5", "space_group": "C2/c", "property": "point defect", "of": {"defect": "S on F's site", "site": ["F", "4e", 0, 0.9296, 0.25]}, "method": {"name": "DD-RSH-CAM supercell at one k-point, with the atoms held where r²SCAN left them after a search in PBEsol, and corrected for its size", "program": "VASP 6.6.1, with our DFT code for the band gap and the permittivities, and pydefect 0.10.1 for the correction", "known_error": "Four deep acceptors' levels were 0.4 to 1.2 eV deeper than measured."}, "notes": ["The remaining notes are on the crystal's structure and ground state.", "The gap of a halide in r²SCAN is typically 25 to 35% too narrow, by our tests."], "caution": "Some of these results are doubtful; see the notes after them.", "structure": {"cell": {"a": 8.129, "b": 6.733, "c": 7.559, "beta": 118.66}, "sites": [["Li", "4e", 0, 0.4414, 0.25], ["Ti", "4a", 0, 0, 0], ["F", "4e", 0, 0.9296, 0.25], ["F", "8f", 0.0299, 0.2632, 0.4564], ["F", "8f", 0.2445, 0.4653, 0.861]], "relaxed_in": "r²SCAN", "starting_structure": "a calculated one from the Alexandria database"}, "values": {"host_band_gap_eV": 10.8, "stable_charges": [3, 0, -1], "further_charges_may_be_stable": true, "transition_levels": [{"charges": "+3/0", "above_valence_band_eV": 6.35, "below_conduction_band_eV": 4.45}, {"charges": "0/-1", "above_valence_band_eV": 7.43, "below_conduction_band_eV": 3.38}]}, "ground_state": {"method": "r²SCAN", "program": "our DFT code", "energy_above_hull_meV_per_atom": 12, "magnetic_order": "none"}, "notes_on_the_results": {"notes": ["Charges from +3 to −1 were calculated, in a supercell of 70 atoms whose images lie 10.1 Å apart. There, at one mean-value k-point, away from Γ, VASP relaxed 20 defect structures with PBEsol, and then, with r²SCAN, the best at each charge that the defect held. A relaxation stops, often at its first step in the second functional, once it is predicted to gain under 4 meV more in the first or 8 meV in the second, and that gain is counted. One that runs out of steps may have up to 50 meV left. The size correction (after Kumagai and Oba) uses a static permittivity of 5 to 26 by axis. Of three sites it is on the one that is lowest at a charge of −1, by 0.58 and 0.85 eV in PBEsol. Its other charges were started only there, and on another site its levels may differ.", "VASP then ran DD-RSH-CAM on five of the defect's structures and on the perfect cell, with the atoms held. Those are the states that were stable in r²SCAN or might become so, and the hybrid hasn't tested any other charge. The valence-band top is the perfect cell's highest level, moved by r²SCAN's step from its k-point to the true top, and the gap of 10.8 eV is DD-RSH-CAM's by our DFT code. DD-RSH-CAM's share of exact exchange falls from 100% at short range to 44% at long range, which is the inverse of the crystal's electronic permittivity, and is half way between at 0.4 Å. Where a band edge is made of d levels whose shell isn't full, DD-RSH-CAM's gap can be far too wide: by 1 to 3 eV in the monoxides from MnO to NiO (Liu et al., 2020, J. Phys.: Condens. Matter 32, 015502). In our tests it is 0.7 eV too wide in TiO₂, whose shell is empty, and in LiCoO₂, whose cobalt has no moment, it is 6.5 eV where HSE06 gives 4.2.", "As the Fermi level rises through the gap, the defect's charge goes from +3 to 0, then −1. (+3/0) lies 6.35 eV above the valence-band top and 4.45 eV below the conduction-band bottom. It takes more than one electron at once (negative U), and there the charge +2 lies 0.39 eV higher and +1 lies 0.04 eV higher. (0/−1) lies 7.43 eV above the valence-band top and 3.38 eV below the conduction-band bottom.", "Counting from the valence-band top, the study from r²SCAN's energies, in HSE06's gap of 6.4 eV, has (+3/0) at 3.53 eV; (0/−1) at 4.29 eV. That puts (+3/0) 2.84 eV and (0/−1) 2.08 eV below HSE06's conduction-band bottom.", "At a charge of −1, it has 2 Ti at 2.26 Å and 1 Li at 2.73 Å, where F had 2 Ti at 1.95 Å, and lies 0.7 Å off the site. At a charge of 0, with one unpaired electron and 80% of the atoms' spin on one S, it has 2 Ti at 2.40 Å, 1 Li at 2.74 Å and 6 F at 2.80 to 2.91 Å, where F had 2 Ti at 1.95 Å and 5 F at 2.68 Å, and lies 0.7 Å off the site. At a charge of +3, it has 2 F at 1.59 to 1.67 Å, where F had 2 Ti at 1.95 Å (of which 2 Ti are now 2.71 to 3.68 Å away), and lies 2.1 Å off the site, and one F atom has moved 2.1 Å towards the defect's site.", "At a charge of +2, DD-RSH-CAM leaves a force of 2.7 eV/Å, net of any in the perfect cell, on an atom of a localised state that misses being stable by 0.39 eV, so that state might gain up to some tenths of an eV by relaxing.", "At a charge of +3 and +1 at least one starting structure didn't settle, or rearranged the whole cell, and is left out.", "No charge more positive than +3 was calculated, though it may reach one, so a level may be missing. At a charge of +3 it has moved so far that it is really an interstitial beside a vacancy. Only the nearest neighbours are listed, so longer bonds may be left out."]}, "run_times": {"this_property": ["Our DFT code, r²SCAN DFPT permittivity and Born charges with their ground state (14 atoms, 63 k-points, further k-points of its own for the field's response): 8 s on 16 vCPUs (AMD EPYC).", "Our DFT code, RPA@r²SCAN dielectric matrix at one q-point with its ground state (14 atoms, 3 k-points, 757 empty bands, 150 eV screening cutoff): 10 s on 16 vCPUs (Intel Xeon).", "Our DFT code, DD-RSH-CAM single point (14 atoms, 32 k-points): 43 s on 16 vCPUs (AMD EPYC).", "Our DFT code, DD-RSH-CAM's screened stand-in single point with band energies (14 atoms, 32 k-points, bands at 1 k-point): 51 s on 16 vCPUs (Intel Xeon).", "Our DFT code, r²SCAN single point (14 atoms, 63 k-points): 12 s on 4 vCPUs (Intel Xeon).", "Our DFT code, HSE06 single point with band energies (14 atoms, 32 k-points, bands at 1 k-point): 27 s on 16 vCPUs (Intel Xeon).", "Our DFT code, r²SCAN single point with band energies (14 atoms, 128 k-points, bands at 4 k-points): 10 s on 4 vCPUs (Intel Xeon).", "Our DFT code, r²SCAN DFPT Γ-point phonons, permittivity and Born charges with their ground state (14 atoms, 63 k-points, further k-points of its own for the field's response): 40 s on 16 vCPUs (Intel Xeon).", "pydefect, finite-size charge corrections, 26 runs: 2 to 3 s each on 4 vCPUs, summing to 53 s.", "Its runs, timed or not, include those on the perfect crystal, and the semilocal search for the defect's structures."]}}